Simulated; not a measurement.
{"formula": "Cd2Sb2O7", "space_group": "Imma", "property": "orbital make-up of the electronic states", "method": {"name": "r²SCAN, with Löwdin's projections of the states", "program": "our DFT code", "known_error": "In our tests on 61 crystals, our DFT code and VASP agreed within 0.05 eV on a centre and 1 point on a share nine times in ten, but another choice of orbitals often changes a share by 10 to 60% of itself, and typically moves a centre by 0.1 eV, or by 0.3 for an early metal's d and 0.7 for a metal's p."}, "notes": ["Our DFT code projects the states on free atoms' orbitals, made orthogonal by Löwdin's method, and our own script averages over energy, so counts and shares are approximate.", "A shell's centre is the mean energy of the middle 80% of its filled states, over all its element's atoms, and its marks are the means around their 10% and 90% points. Its count includes its share of the bonds, so a formally empty shell has one too.", "What a shell has below the lowest energy that is counted, as in the 2s bands of N, O and F, is left out, so its count can be short.", "In our tests against measurement (in arXiv:1505.05245 and arXiv:2007.11150), r²SCAN put the d states of Zn and Cd 1.6 to 3.2 eV too high.", "Energies are from the valence-band top, and states are counted down to −12 eV, or −17 for Cd 4d and Sb 5s. A shell may have gaps between its marks, so its centre is a mean and needn't be a level. Weight in a distant band can pull a mark far out, and the centre too.", "The shares of the highest filled and the lowest empty state are means over any states that are degenerate with them. Those within 0.3 eV can differ, since a flatter band nearby can outweigh that state.", "These states are calculated without spin–orbit coupling, which would split Sb 5p.", "The remaining notes are on the crystal's structure and ground state.", "A real form can lie above another if it is made at high pressure or temperature. DFT can also misrank two forms, as r²SCAN puts rutile above anatase, and hcp Co above bcc.", "The gap of an oxide of Zn, Cd, In or tetravalent Sn in r²SCAN is often half the real one."], "caution": "Some of these results are doubtful; see the notes after them.", "structure": {"cell": {"a": 7.244, "b": 10.228, "c": 7.388}, "sites": [["Cd", "4a", 0, 0, 0], ["Cd", "4c", 0.25, 0.25, 0.25], ["Sb", "4b", 0, 0, 0.5], ["Sb", "4d", 0.25, 0.25, 0.75], ["O", "4e", 0, 0.25, 0.8468], ["O", "8h", 0, 0.0968, 0.2633], ["O", "16j", 0.2065, 0.1177, 0.5634]], "relaxed_in": "r²SCAN", "starting_structure": "a calculated one from the Materials Project"}, "values": {"filled_shells": {"Cd 4d": {"electrons_per_atom": 9.9, "centre_eV": -6.34, "lower_mark_eV": -6.7, "upper_mark_eV": -5.1}, "Sb 5s": {"electrons_per_atom": 0.6, "centre_eV": -8.42, "lower_mark_eV": -9.8, "upper_mark_eV": -5.4}, "Sb 5p": {"electrons_per_atom": 1.1, "centre_eV": -4.97, "lower_mark_eV": -7.5, "upper_mark_eV": -2.8}, "O 2p": {"electrons_per_atom": 5.1, "centre_eV": -2.59, "lower_mark_eV": -6.3, "upper_mark_eV": -0.7}}, "shares_within_0.3_eV_of_the_valence_band_top_percent": {"O 2p": 90, "Cd 4d": 7, "the rest": 2}, "shares_within_0.3_eV_of_the_conduction_band_bottom_percent": {"Sb 5s": 27, "O 2p": 10, "the rest": 63}, "shares_of_the_highest_filled_state_percent": {"O 2p": 92, "Cd 4d": 7, "the rest": 1}, "shares_of_the_lowest_empty_state_percent": {"Sb 5s": 27, "O 2p": 5, "the rest": 67}}, "ground_state": {"method": "r²SCAN", "program": "our DFT code", "energy_above_hull_meV_per_atom": 12, "magnetic_order": "none"}, "notes_on_the_results": {"notes": ["The rest of the states lies in shells that aren't named, such as most elements' outer s, or in no orbital, as between the atoms. At the conduction-band bottom it is so large that the named shells are a poor description. Most metals' empty p shells aren't projected on, so their neighbours' counts and shares take in part of that weight.", "The remaining notes are on the crystal's structure and ground state.", "The crystal lies 12 meV per atom above another structure of this formula, one from the Materials Project in space group Fd-3m."]}, "run_times": {"this_property": ["Our DFT code, r²SCAN single point with density of states (22 atoms, 5×5×5 k-mesh, 10×10×10 k-mesh for the density of states): 38 s on 16 vCPUs (AMD EPYC)."]}}